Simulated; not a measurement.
{"material": "TiN(001) on AlN(10−10) (wurtzite structure)", "family": "metal films on covalent crystals", "design": {"metal": "TiN(001)", "substrate": "AlN(10-10)"}, "interface": "TiN(001) on AlN(10−10) (wurtzite structure)", "metal_structure": "rock salt", "model": "A clean film on a clean face, at 0 K. It is strained to a common cell with at least six of its atoms to a layer, and never to a smaller one or a multiple of that, even where the two lattices match, so it usually meets the face at many different sites. The work of adhesion is the work to part them, or twice the metal's surface energy if that is less. The contact angle follows from it by the Young–Dupré equation.", "method": "r²SCAN+rVV10 with PAW at 450 eV, in the DFT code. The learned potential PET-MAD searched for the face's reconstruction and the film's placing, and DFT relaxed the lowest that it found, with the ceramic's lower half held and the film's outer layers rigid. There is no dipole correction. Each material's crystal and surface energy, and an insulator's band edges, were calculated once beforehand, and aren't among this design's timed runs.", "check_against_measurements": {"summary": "This method failed its check. The work of adhesion was compared with published wetting, mostly read at second hand. Nearly all is of liquid drops, whose works were divided by 0.78, the median ratio of the liquids' measured tensions to the calculated surface energies. On 27 pairs, changes were 0.65 J/m² off, where 0.45 was allowed and predicting none gives 0.61, and the values were 0.7 J/m² too high on average, perhaps because the measured faces were oxidised. Changes of metal on one crystal were 0.44 off, against 0.70, and changes of crystal 0.92, against 0.36. The angle was not scored, and the height and the barrier are unchecked. Only six of the listed crystals were compared, and no film of Sb, Bi or a compound.", "properties": {}}, "warnings": ["The film is perfectly ordered, and none of its elements is let gather at a face. Its contact angle is only formal."], "work_of_adhesion_J_per_m2": 1.46, "work_to_part_J_per_m2": 1.46, "work_to_part_before_sides_relax_J_per_m2": 2.51, "work_to_part_by_PET_MAD_J_per_m2": 0.94, "given_back_as_sides_relax_J_per_m2": {"film": 0.61, "ceramic": 0.44}, "contact_angle_degrees": 101, "metal_surface_energy_J_per_m2": 1.78, "ceramic_surface_energy_mean_of_both_faces_J_per_m2": 2.61, "first_layer_above_highest_ceramic_atom_angstrom": 2.16, "first_layer_to_nearest_ceramic_atom": {"N–Al": {"least_angstrom": 1.95, "mean_angstrom": 2.74, "film_atoms": 10, "film_atoms_near_the_least": 3, "near_means_within_angstrom": 0.35}, "N–N": {"least_angstrom": 2.63, "mean_angstrom": 2.84, "film_atoms": 10, "film_atoms_near_the_least": 8, "near_means_within_angstrom": 0.35}, "Ti–Al": {"least_angstrom": 2.74, "mean_angstrom": 2.91, "film_atoms": 10, "film_atoms_near_the_least": 8, "near_means_within_angstrom": 0.35}, "Ti–N": {"least_angstrom": 2.16, "mean_angstrom": 2.68, "film_atoms": 10, "film_atoms_near_the_least": 6, "near_means_within_angstrom": 0.35}}, "in_the_top_angstrom_of_a_cell_of_the_bare_face": "2 N and 2 Al", "area_angstrom2": 92.6, "film_principal_strains": [0.0527, -0.0147], "angle_as_laid_between_film_shortest_in_plane_bond_and_face_shortest_repeat_degrees": 28.1, "k_mesh": [3, 3, 1], "electron_barrier_with_HSE06_edges_eV": 2.38, "ceramic_HSE06_gap_on_its_mesh_eV": 5.63, "barrier_range_over_the_middle_atoms_eV": 0.48, "barrier_definition": "The bulk's HSE06 conduction edge, lined up on the electrostatic potential at the slab's middle atoms, less the slab's r²SCAN+rVV10 Fermi level. The range is the span of those atoms' line-ups. That span is between single sites of a thin, relaxed slab, and isn't the mean's error. In 173 test designs the innermost atoms alone moved the mean by at most about 0.25 eV.", "bulk_HSE06_and_r2SCAN_edges_seconds_on_16_CPUs": 20, "structure_relaxed_by_PET_MAD": {"cell_angstrom": [[9.309, 0.0, 0.0], [0.0, 9.945, 0.0], [0.0, 0.0, 28.48]], "elements": ["Al", "Al", "Al", "Al", "Al", "Al", "N", "N", "N", "N", "N", "N", "Al", "Al", "Al", "Al", "Al", "Al", "N", "N", "N", "N", "N", "N", "Al", "Al", "Al", "Al", "Al", "Al", "N", "N", "N", "N", "N", "N", "Al", "Al", "Al", "Al", "Al", "Al", "N", "N", "N", "N", "N", "N", "Al", "Al", "Al", "Al", "Al", "Al", "N", "N", "N", "N", "N", "N", "Al", "Al", "Al", "Al", "Al", "Al", "N", "N", "N", "N", "N", "N", "Al", "Al", "Al", "Al", "Al", "Al", "N", "N", "N", "N", "N", "N", "Al", "Al", "Al", "Al", "Al", "Al", "N", "N", "N", "N", "N", "N", "Ti", "Ti", "Ti", "Ti", "Ti", "Ti", "Ti", "Ti", "Ti", "Ti", "N", "N", "N", "N", "N", "N", "N", "N", "N", "N", "Ti", "Ti", "Ti", "Ti", "Ti", "Ti", "Ti", "Ti", "Ti", "Ti", "N", "N", "N", "N", "N", "N", "N", "N", "N", "N", "Ti", "Ti", "Ti", "Ti", "Ti", "Ti", "Ti", "Ti", "Ti", "Ti", "N", "N", "N", "N", "N", "N", "N", "N", "N", "N", "Ti", "Ti", "Ti", "Ti", "Ti", "Ti", "Ti", "Ti", "Ti", "Ti", "N", "N", "N", "N", "N", "N", "N", "N", "N", "N"], "positions_angstrom": [[0.0, 5.099, 5.695], [0.0, 0.127, 5.695], [3.103, 5.099, 5.695], [3.103, 0.127, 5.695], [6.206, 5.099, 5.695], [6.206, 0.127, 5.695], [0.0, 1.876, 5.5], [0.0, 6.848, 5.5], [3.103, 1.876, 5.5], [3.103, 6.848, 5.5], [6.206, 1.876, 5.5], [6.206, 6.848, 5.5], [1.552, 2.459, 6.265], [1.552, 7.432, 6.265], [4.654, 2.459, 6.265], [4.654, 7.432, 6.265], [7.757, 2.459, 6.265], [7.757, 7.432, 6.265], [1.552, 4.358, 6.333], [1.552, 9.331, 6.333], [4.655, 4.358, 6.333], [4.655, 9.331, 6.333], [7.758, 4.358, 6.333], [7.758, 9.331, 6.333], [1.552, 4.988, 8.169], [1.552, 0.015, 8.169], [4.654, 4.988, 8.169], [4.654, 0.015, 8.169], [7.757, 4.988, 8.169], [7.757, 0.015, 8.169], [1.551, 1.901, 8.143], [1.551, 6.874, 8.143], [4.654, 1.901, 8.143], [4.654, 6.874, 8.143], [7.757, 1.901, 8.143], [7.757, 6.874, 8.143], [0.0, 2.483, 9.022], [0.0, 7.455, 9.022], [3.103, 2.483, 9.022], [3.103, 7.455, 9.022], [6.206, 2.483, 9.022], [6.206, 7.455, 9.022], [0.0, 4.38, 9.022], [0.0, 9.353, 9.022], [3.103, 4.38, 9.022], [3.103, 9.353, 9.022], [6.206, 4.38, 9.022], [6.206, 9.353, 9.022], [0.034, 4.956, 10.826], [-0.02, 9.966, 10.824], [3.131, 4.953, 10.821], [3.068, 9.962, 10.821], [6.233, 4.965, 10.814], [6.183, 9.958, 10.827], [-0.003, 1.906, 10.86], [0.014, 6.865, 10.818], [3.097, 1.907, 10.867], [3.098, 6.855, 10.803], [6.208, 1.902, 10.855], [6.21, 6.872, 10.819], [1.541, 2.487, 11.757], [1.564, 7.482, 11.652], [4.662, 2.512, 11.728], [4.633, 7.445, 11.638], [7.759, 2.474, 11.753], [7.772, 7.499, 11.626], [1.593, 4.368, 11.73], [1.514, 9.384, 11.753], [4.702, 4.405, 11.733], [4.609, 9.336, 11.702], [7.786, 4.364, 11.715], [7.735, 9.391, 11.747], [1.746, 4.95, 13.519], [1.381, 9.93, 13.59], [4.75, 4.926, 13.565], [4.567, 9.96, 13.473], [7.788, 5.012, 13.464], [7.732, 9.93, 13.598], [1.44, 1.92, 13.673], [1.652, 6.841, 13.423], [4.684, 1.871, 13.529], [4.636, 6.852, 13.5], [7.798, 1.913, 13.677], [7.719, 6.865, 13.398], [-0.053, 2.842, 14.451], [0.03, 7.272, 14.189], [3.122, 2.367, 14.4], [3.092, 7.611, 14.207], [6.194, 2.508, 14.474], [6.195, 7.636, 14.005], [0.11, 4.708, 14.366], [-0.11, 9.093, 14.429], [3.27, 4.216, 14.373], [2.98, 9.413, 14.412], [6.351, 4.37, 14.44], [6.082, 9.405, 14.349], [6.905, 4.53, 16.512], [4.076, 3.648, 16.679], [1.434, 2.388, 16.883], [8.007, 1.39, 16.841], [6.114, 7.377, 16.882], [3.294, 6.423, 16.861], [0.438, 5.284, 16.589], [5.342, 0.268, 16.61], [2.488, 9.439, 16.548], [9.0, 8.615, 16.625], [6.114, 2.317, 16.431], [3.284, 1.644, 16.394], [0.587, 0.506, 16.728], [7.131, 9.39, 16.784], [5.107, 5.493, 16.715], [2.284, 4.476, 16.802], [8.888, 3.286, 16.54], [4.303, 8.35, 16.678], [1.475, 7.431, 16.498], [7.926, 6.4, 16.566], [8.845, 3.465, 18.758], [6.064, 2.441, 18.694], [3.367, 1.456, 18.722], [0.577, 0.413, 18.807], [7.991, 6.383, 18.744], [5.186, 5.378, 18.802], [2.334, 4.442, 18.823], [7.062, 9.398, 18.816], [4.236, 8.46, 18.783], [1.422, 7.438, 18.729], [7.016, 4.416, 18.693], [4.224, 3.446, 18.731], [1.448, 2.437, 18.811], [7.968, 1.45, 18.786], [6.114, 7.402, 18.804], [3.301, 6.436, 18.799], [0.496, 5.423, 18.731], [5.198, 0.452, 18.698], [2.415, 9.413, 18.719], [8.919, 8.41, 18.747], [7.039, 4.432, 20.867], [4.246, 3.438, 20.867], [1.454, 2.443, 20.867], [7.97, 1.449, 20.867], [6.108, 7.416, 20.867], [3.315, 6.421, 20.867], [0.523, 5.427, 20.867], [5.177, 0.454, 20.867], [2.384, 9.405, 20.867], [8.901, 8.41, 20.867], [6.108, 2.443, 20.867], [3.315, 1.449, 20.867], [0.523, 0.454, 20.867], [7.039, 9.405, 20.867], [5.177, 5.427, 20.867], [2.384, 4.432, 20.867], [8.901, 3.438, 20.867], [4.246, 8.41, 20.867], [1.454, 7.416, 20.867], [7.97, 6.421, 20.867], [8.901, 3.438, 22.98], [6.108, 2.443, 22.98], [3.315, 1.449, 22.98], [0.523, 0.454, 22.98], [7.97, 6.421, 22.98], [5.177, 5.427, 22.98], [2.384, 4.432, 22.98], [7.039, 9.405, 22.98], [4.246, 8.41, 22.98], [1.454, 7.416, 22.98], [7.039, 4.432, 22.98], [4.246, 3.438, 22.98], [1.454, 2.443, 22.98], [7.97, 1.449, 22.98], [6.108, 7.416, 22.98], [3.315, 6.421, 22.98], [0.523, 5.427, 22.98], [5.177, 0.454, 22.98], [2.384, 9.405, 22.98], [8.901, 8.41, 22.98]]}, "structure_relaxed_by_DFT": {"cell_angstrom": [[9.309, 0.0, 0.0], [0.0, 9.945, 0.0], [0.0, 0.0, 28.48]], "elements": ["Al", "Al", "Al", "Al", "Al", "Al", "N", "N", "N", "N", "N", "N", "Al", "Al", "Al", "Al", "Al", "Al", "N", "N", "N", "N", "N", "N", "Al", "Al", "Al", "Al", "Al", "Al", "N", "N", "N", "N", "N", "N", "Al", "Al", "Al", "Al", "Al", "Al", "N", "N", "N", "N", "N", "N", "Al", "Al", "Al", "Al", "Al", "Al", "N", "N", "N", "N", "N", "N", "Al", "Al", "Al", "Al", "Al", "Al", "N", "N", "N", "N", "N", "N", "Al", "Al", "Al", "Al", "Al", "Al", "N", "N", "N", "N", "N", "N", "Al", "Al", "Al", "Al", "Al", "Al", "N", "N", "N", "N", "N", "N", "Ti", "Ti", "Ti", "Ti", "Ti", "Ti", "Ti", "Ti", "Ti", "Ti", "N", "N", "N", "N", "N", "N", "N", "N", "N", "N", "Ti", "Ti", "Ti", "Ti", "Ti", "Ti", "Ti", "Ti", "Ti", "Ti", "N", "N", "N", "N", "N", "N", "N", "N", "N", "N", "Ti", "Ti", "Ti", "Ti", "Ti", "Ti", "Ti", "Ti", "Ti", "Ti", "N", "N", "N", "N", "N", "N", "N", "N", "N", "N", "Ti", "Ti", "Ti", "Ti", "Ti", "Ti", "Ti", "Ti", "Ti", "Ti", "N", "N", "N", "N", "N", "N", "N", "N", "N", "N"], "positions_angstrom": [[0.0, 5.099, 5.695], [0.0, 0.127, 5.695], [3.103, 5.099, 5.695], [3.103, 0.127, 5.695], [6.206, 5.099, 5.695], [6.206, 0.127, 5.695], [0.0, 1.876, 5.5], [0.0, 6.848, 5.5], [3.103, 1.876, 5.5], [3.103, 6.848, 5.5], [6.206, 1.876, 5.5], [6.206, 6.848, 5.5], [1.552, 2.459, 6.265], [1.552, 7.432, 6.265], [4.654, 2.459, 6.265], [4.654, 7.432, 6.265], [7.757, 2.459, 6.265], [7.757, 7.432, 6.265], [1.552, 4.358, 6.333], [1.552, 9.331, 6.333], [4.655, 4.358, 6.333], [4.655, 9.331, 6.333], [7.758, 4.358, 6.333], [7.758, 9.331, 6.333], [1.552, 4.988, 8.169], [1.552, 0.015, 8.169], [4.654, 4.988, 8.169], [4.654, 0.015, 8.169], [7.757, 4.988, 8.169], [7.757, 0.015, 8.169], [1.551, 1.901, 8.143], [1.551, 6.874, 8.143], [4.654, 1.901, 8.143], [4.654, 6.874, 8.143], [7.757, 1.901, 8.143], [7.757, 6.874, 8.143], [0.0, 2.483, 9.022], [0.0, 7.455, 9.022], [3.103, 2.483, 9.022], [3.103, 7.455, 9.022], [6.206, 2.483, 9.022], [6.206, 7.455, 9.022], [0.0, 4.38, 9.022], [0.0, 9.353, 9.022], [3.103, 4.38, 9.022], [3.103, 9.353, 9.022], [6.206, 4.38, 9.022], [6.206, 9.353, 9.022], [0.035, 4.959, 10.837], [-0.02, 9.963, 10.829], [3.132, 4.959, 10.828], [3.069, 9.957, 10.828], [6.234, 4.966, 10.822], [6.183, 9.954, 10.833], [-0.002, 1.906, 10.848], [0.015, 6.867, 10.811], [3.094, 1.905, 10.853], [3.1, 6.858, 10.795], [6.208, 1.9, 10.84], [6.211, 6.87, 10.807], [1.541, 2.484, 11.766], [1.567, 7.478, 11.677], [4.66, 2.505, 11.728], [4.638, 7.442, 11.662], [7.756, 2.464, 11.761], [7.77, 7.497, 11.642], [1.595, 4.366, 11.714], [1.514, 9.382, 11.732], [4.699, 4.397, 11.717], [4.613, 9.334, 11.678], [7.786, 4.356, 11.698], [7.738, 9.389, 11.723], [1.753, 4.952, 13.524], [1.378, 9.924, 13.588], [4.748, 4.932, 13.571], [4.567, 9.94, 13.471], [7.79, 5.015, 13.461], [7.723, 9.91, 13.597], [1.436, 1.921, 13.654], [1.657, 6.841, 13.43], [4.684, 1.856, 13.501], [4.633, 6.849, 13.483], [7.791, 1.894, 13.65], [7.726, 6.862, 13.389], [-0.068, 2.828, 14.439], [0.037, 7.252, 14.229], [3.129, 2.343, 14.395], [3.095, 7.592, 14.289], [6.184, 2.499, 14.457], [6.202, 7.576, 14.104], [0.108, 4.684, 14.311], [-0.109, 9.091, 14.392], [3.267, 4.202, 14.356], [2.981, 9.416, 14.362], [6.347, 4.355, 14.392], [6.082, 9.381, 14.319], [6.866, 4.51, 16.486], [4.096, 3.633, 16.649], [1.435, 2.358, 16.822], [7.997, 1.397, 16.776], [6.091, 7.374, 16.835], [3.291, 6.386, 16.781], [0.376, 5.216, 16.537], [5.326, 0.247, 16.569], [2.505, 9.468, 16.513], [9.017, 8.627, 16.584], [6.094, 2.321, 16.392], [3.276, 1.633, 16.333], [0.587, 0.501, 16.685], [7.12, 9.381, 16.752], [5.102, 5.474, 16.678], [2.273, 4.457, 16.773], [8.878, 3.261, 16.462], [4.292, 8.366, 16.64], [1.453, 7.438, 16.491], [7.926, 6.368, 16.539], [8.835, 3.477, 18.685], [6.05, 2.416, 18.646], [3.37, 1.458, 18.685], [0.576, 0.394, 18.761], [8.01, 6.407, 18.686], [5.186, 5.359, 18.759], [2.315, 4.44, 18.772], [7.053, 9.405, 18.77], [4.204, 8.458, 18.729], [1.401, 7.397, 18.639], [7.004, 4.415, 18.651], [4.211, 3.447, 18.689], [1.436, 2.43, 18.746], [7.968, 1.445, 18.718], [6.106, 7.395, 18.744], [3.286, 6.434, 18.728], [0.492, 5.419, 18.691], [5.19, 0.439, 18.655], [2.397, 9.4, 18.669], [8.908, 8.414, 18.703], [7.028, 4.428, 20.813], [4.235, 3.434, 20.813], [1.442, 2.439, 20.813], [7.958, 1.444, 20.813], [6.097, 7.412, 20.813], [3.304, 6.417, 20.813], [0.511, 5.423, 20.813], [5.166, 0.45, 20.813], [2.373, 9.401, 20.813], [8.889, 8.406, 20.813], [6.097, 2.439, 20.813], [3.304, 1.444, 20.813], [0.511, 0.45, 20.813], [7.028, 9.401, 20.813], [5.166, 5.423, 20.813], [2.373, 4.428, 20.813], [8.889, 3.434, 20.813], [4.235, 8.406, 20.813], [1.442, 7.412, 20.813], [7.958, 6.417, 20.813], [8.889, 3.434, 22.925], [6.097, 2.439, 22.925], [3.304, 1.444, 22.925], [0.511, 0.45, 22.925], [7.958, 6.417, 22.925], [5.166, 5.423, 22.925], [2.373, 4.428, 22.925], [7.028, 9.401, 22.925], [4.235, 8.406, 22.925], [1.442, 7.412, 22.925], [7.028, 4.428, 22.925], [4.235, 3.434, 22.925], [1.442, 2.439, 22.925], [7.958, 1.444, 22.925], [6.097, 7.412, 22.925], [3.304, 6.417, 22.925], [0.511, 5.423, 22.925], [5.166, 0.45, 22.925], [2.373, 9.401, 22.925], [8.889, 8.406, 22.925]]}, "run_times": ["search of a film's placings with PET-MAD (176 atoms): 186 s on 16 vCPUs (AMD EPYC).", "r²SCAN+rVV10 relaxation of a slab, 5 runs (80 to 176 atoms): 43 to 540 s each on 16 vCPUs (AMD EPYC, Intel Xeon).", "r²SCAN+rVV10 levels of a slab (176 atoms): 117 s on 16 vCPUs (Intel Xeon)."]}